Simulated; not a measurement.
{"formula": "CdP2", "space_group": "P4_32_12", "property": "effective masses", "method": {"name": "r²SCAN without spin–orbit coupling or phonons, as the bare bands' conductivity masses, averaged over each edge's carriers at 300 K", "program": "The DFT code and BoltzTraP2 26.3.1", "known_error": "In our tests against HSE06 with spin–orbit coupling, r²SCAN's mean masses were 8% off for the electrons of 12 semiconductors and 13% off for the holes of nine, which were mostly too light."}, "notes": ["A carrier's mass is the harmonic mean over directions.", "The distance to the next band is the least at one k-point, among the states within 0.1 eV of the edge.", "Coordinates of k are in the reciprocal axes of the conventional cell.", "The remaining notes are on the crystal's structure and ground state.", "The gap in r²SCAN is typically 20 to 30% too narrow, by our tests."], "structure": {"cell": {"a": 5.318, "c": 19.835}, "sites": [["Cd", "8b", 0.1264, 0.3478, 0.2016], ["P", "8b", 0.0202, 0.0231, 0.6261], ["P", "8b", 0.1925, 0.7147, 0.4348]], "relaxed_in": "r²SCAN", "starting_structure": "a calculated one from the Materials Project"}, "values": {"electron_mass_mₑ": 0.6, "electron_masses_by_direction_mₑ": {"in the ab plane": 0.53, "along c": 0.85}, "electron_density_of_states_mass_mₑ": 1.4, "effective_density_of_conduction_states_at_300_K_per_cm3": 4.1e+19, "conduction_bottom_at": "near k = (0.07, 0.07, 0)", "distance_to_the_next_conduction_band_eV": 0.0, "hole_mass_mₑ": 0.95, "hole_masses_by_direction_mₑ": {"in the ab plane": 1.3, "along c": 0.63}, "hole_density_of_states_mass_mₑ": 2.6, "effective_density_of_valence_states_at_300_K_per_cm3": 1e+20, "valence_top_at": "near k = (0.27, 0.27, 0)", "distance_to_the_next_valence_band_eV": 0.13}, "ground_state": {"method": "r²SCAN", "program": "dft", "energy_above_hull_meV_per_atom": 0, "magnetic_order": "none"}, "run_times": {"this_property": ["r²SCAN single point with band energies, 6 runs (24 atoms, 18 k-points): from 16 s (bands at 24 k-points) to 3.0 min (bands at 320 k-points) on 16 vCPUs (AMD EPYC), summing to 11 min.", "r²SCAN single point with band energies (24 atoms, 18 k-points, bands at 2 k-points): 17 s on 4 vCPUs (AMD EPYC).", "BoltzTraP2, band interpolation and Boltzmann transport (24 atoms, 11 bands, 607 irreducible k-points): 11 s on 4 vCPUs (AMD EPYC).", "Together these used 3.1 vCPU-hours."]}}